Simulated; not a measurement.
{"property": "XPS core-level shifts at a defect", "host": "Hf₀.₅Zr₀.₅O₂ in hafnia's polar orthorhombic form, with Hf and Zr in alternate (001) planes", "formula": "HfZrO4", "space_group": "Pc", "defect": "C on a site of O next to Ta on a site of Hf", "symbol": "C_O–Ta_Hf(-1)", "charge": -1, "series": ["Core-level shifts of C in Hf₀.₅Zr₀.₅O₂ in hafnia's polar orthorhombic form, with Hf and Zr in alternate (001) planes", "Core-level shifts of Ta in Hf₀.₅Zr₀.₅O₂ in hafnia's polar orthorhombic form, with Hf and Zr in alternate (001) planes", "Core-level shifts of the host's atoms around a guest on a site of O next to Ta on a site of Hf in Hf₀.₅Zr₀.₅O₂ in hafnia's polar orthorhombic form, with Hf and Zr in alternate (001) planes"], "method": "Every value is calculated by DFT, and not measured, in the plane-wave PAW program VASP 6.6.1. The cell has 144 sites, on a lattice from r²SCAN in our DFT code, with one mean-value k-point, a cutoff of 410 eV and the PAW files C, Hf_sv_GW, O, Ta_pv and Zr_sv. The start is the lowest state of this charge in an earlier search of many sites, shapes and spins, in r²SCAN and HSE06. Its relaxation is in the meta-GGA r²SCAN, as a closed shell. That state's bonds, charges and core levels are used to choose at most three atoms, within 5.5 Å of the defect. On that structure, r²SCAN, the screened hybrid HSE06 and the GGA PBEsol give each one's binding energy as the difference of two total energies (ΔSCF), without and with a whole core hole. Its electron leaves the cell, the valence electrons relax, and the atoms and the other core electrons are held. The hole has no spin, and there is no spin–orbit coupling. Such an energy holds a constant of the PAW file, so only its shift is given, from a reference in the same supercell. Our own code aligns each cell with the perfect one by its far atoms' core levels, and takes out the potential of a charged defect's images, as Kumagai and Oba's point charges (Phys. Rev. B 89, 195205) in the crystal's calculated static permittivity. Bader charges are from critic2, with the smooth valence density summed in the whole density's basins, so they can differ from all-electron ones. The warm-ups start from neutral atoms' density, which in a charged cell draws a harmless warning from VASP's mixer (BRMIX).", "definitions": "A positive shift is to a higher binding energy. It's that between two peaks of one sample, with one Fermi level, in the limit of few defects. A defect that moves the Fermi level also moves all the peaks together, which isn't counted. A charged defect's own potential is counted, with no screening by free carriers or by a nearby defect of the other sign. The initial-state part is from the Kohn–Sham core level in the ground state, and the screening part is the rest, which is negative where the electrons screen the hole better than at the reference. The final state is the one that an SCF with a closed shell reached, and there are no satellites, widths or intensities. Few atoms lie beside a dilute defect, so a shift doesn't show that its peak could be seen. A small v is a vacancy.", "lab_check": "This method missed its lab check, whose mark was a mean miss of 25%. On 36 shifts of a host's atom with one or two known bonds changed, r²SCAN's mean miss was 0.63 eV, or 56% of the measured shifts' mean size (59% in HSE06 and 52% in PBEsol). Of the 34 that were measured at 0.3 eV or more, it gave 33 the right sign and 1 almost no shift, but it gave the smaller shift of Si–H in silicon the wrong sign. All are lines of O, C, Si, Ge or As, so no metal's line was checked, and none was measured at a lone defect in a bulk crystal. They are of the same bond at a surface, at an interface or in a film, where its strain, screening and charge differ. Our shift was too large in 13 of the 14 where our defect was charged (mostly O–H), and too small in 15 of the 22 where it was neutral. On 6 shifts between two forms of a guest, mostly in heavily doped or implanted samples, r²SCAN's mean miss was 2.55 eV (89%), with every sign right. Most of that miss is from two shifts in SiO₂ between forms of opposite charge, which it made about 2.5 times too large.", "known_error": "In our tests in r²SCAN, a cell about twice as large moved 35 shifts at 16 charged defects by a mean 0.02 eV (1.5% of their mean size) and at most 0.08, and 12 shifts at 6 neutral ones by a mean 0.04 eV (6%) and at most 0.15, at a deep defect in silicon. A cutoff of 600 eV with harder PAW files for the light elements moved 20 shifts by a mean 0.01 eV (0.7%). Like atoms' core levels in the perfect cells differ by up to 0.04 eV, and mostly by under 0.01, so a shift of under 0.1 eV means little. Searching 61 defects again, with three times the random moves, found a lower state at 7 of their 183 stable charges (4%).", "notes": ["In our test on one pair of gas molecules, the frozen core of this PAW file for Ta made the Ta 4f shift 16% larger than all-electron ΔSCF's in PySCF.", "In our tests on a few gas molecules, this PAW file for Hf, with its frozen core, made Hf 4f shifts from the HfO₂ molecule's line about 0.3 eV (19%) larger than all-electron ΔSCF's in PySCF."], "lines": [{"line": "C 1s", "atom": "C1", "which": "the defect's own C", "neighbours_in_r²SCAN": "1 Ta at 1.94 Å, 2 Zr at 2.15 to 2.22 Å and 1 Hf at 2.22 Å", "Bader_charge_in_r²SCAN_e": -1.66, "against": "the line of C_O(-2) in the same crystal", "shift_eV": {"r²SCAN": 0.67, "HSE06": 0.71, "PBEsol": 0.61}, "agreement_between_methods": "The three methods agree on the sign. They span 0.10 eV, or 15% of their mean size.", "parts_in_r²SCAN_eV": {"initial_state": 0.65, "screening": 0.02}, "alignment_and_images_included_in_r²SCAN_eV": 0.08, "reference_sites_in_r²SCAN": [{"neighbours": "2 Hf at 2.09 to 2.15 Å, 2 Zr at 2.10 to 2.13 Å and 3 O at 2.63 to 2.64 Å", "Bader_charge_e": -1.77}]}, {"line": "Ta 4f", "atom": "Ta2", "which": "the defect's own Ta", "neighbours_in_r²SCAN": "1 C at 1.94 Å and 6 O at 2.00 to 2.29 Å", "Bader_charge_in_r²SCAN_e": 2.66, "against": "the line of Ta_Hf(+1) in the same crystal", "shift_eV": {"r²SCAN": -1.88, "HSE06": -2.02, "PBEsol": -1.73}, "agreement_between_methods": "The three methods agree on the sign. They span 0.29 eV, or 15% of their mean size.", "parts_in_r²SCAN_eV": {"initial_state": -1.56, "screening": -0.32}, "alignment_and_images_included_in_r²SCAN_eV": -0.27, "reference_sites_in_r²SCAN": [{"neighbours": "7 O at 1.93 to 2.21 Å", "Bader_charge_e": 2.94}]}, {"line": "Hf 4f", "atom": "Hf9", "which": "the Hf whose bonds the defect changes most, or one of several such, which is on or near a site of its own, 2.2 Å from the nearest part of the defect", "neighbours_in_r²SCAN": "6 O at 2.12 to 2.27 Å and 1 C at 2.22 Å", "Bader_charge_in_r²SCAN_e": 2.57, "against": "the line of Hf in the perfect crystal", "shift_eV": {"r²SCAN": -0.68, "HSE06": -0.71, "PBEsol": -0.61}, "agreement_between_methods": "The three methods agree on the sign. They span 0.10 eV, or 15% of their mean size.", "parts_in_r²SCAN_eV": {"initial_state": -0.46, "screening": -0.22}, "alignment_and_images_included_in_r²SCAN_eV": -0.18, "reference_sites_in_r²SCAN": [{"neighbours": "7 O at 2.04 to 2.25 Å", "Bader_charge_e": 2.66}]}], "structure_in_r²SCAN": {"shape": "One C lies on a 4-fold site of O, with 1 Ta at 1.94 Å, 2 Zr at 2.15 to 2.22 Å, 1 Hf at 2.22 Å and 6 O at 2.60 to 2.79 Å. One Ta lies on a 7-fold site of Hf, with 1 C at 1.94 Å and 6 O at 2.00 to 2.29 Å. Those two atoms are 1.94 Å apart. The site of O that holds C is of kind 1 of 4, which has 2 Hf at 2.12 to 2.24 Å and 2 Zr at 2.15 to 2.26 Å in the perfect crystal.", "largest_force_eV_per_Å": 0.03, "triplet_above_the_closed_shell_at_this_structure_and_k_point_eV": 2.92, "nearest_and_most_shifted_atoms": {"columns": "atom, x, y and z (Å from the defect's middle), Bader charge (e), and initial-state shift (eV; C 1s, Hf 4f, O 1s, Ta 4f and Zr 3d) from its own site in the perfect crystal, or for one of the defect's own atoms from its reference", "rows": ["C1 -0.649 -0.417 0.590 -1.66 +0.65", "Ta2 0.649 0.417 -0.590 +2.66 -1.56", "O3 -0.164 2.090 -1.313 -1.30 +0.11", "O4 1.711 -0.859 -1.867 -1.33 +0.02", "O5 1.275 1.547 1.065 -1.30 -0.03", "Zr6 0.363 -1.821 1.871 +2.52 -0.78", "O7 2.025 -0.808 0.596 -1.32 -0.01", "Zr8 -2.231 0.468 1.867 +2.56 -0.62", "Hf9 -1.874 -1.795 -0.641 +2.57 -0.46", "O10 -0.847 -0.490 -1.998 -1.33 -0.10", "O11 2.482 1.526 -1.406 -1.31 -0.27", "O12 -1.390 -2.907 1.127 -1.32 -0.22", "O13 -0.876 -0.490 3.232 -1.33 -0.20", "O14 -3.363 -0.915 0.609 -1.34 -0.21", "O15 -1.429 2.280 1.238 -1.32 -0.26", "O16 -0.216 -2.917 -1.451 -1.32 -0.19", "O17 1.259 -3.535 1.105 -1.33 -0.22", "O18 -2.828 -3.542 -1.361 -1.33 -0.25", "O19 -2.818 1.515 3.754 -1.32 -0.26"]}, "references": {"C_O(-2)": "One C lies on a 4-fold site of O, with 2 Hf at 2.09 to 2.15 Å, 2 Zr at 2.10 to 2.13 Å and 3 O at 2.63 to 2.64 Å. The site of O that holds C is of kind 1 of 4, which has 2 Hf at 2.12 to 2.24 Å and 2 Zr at 2.15 to 2.26 Å in the perfect crystal.", "Ta_Hf(+1)": "One Ta lies on a 7-fold site of Hf, with 7 O at 1.93 to 2.21 Å."}, "primitive_cell_Å": ["0.0000 5.0511 0.0000", "-0.0077 0.0000 5.0781", "5.2654 0.0000 -0.0080"], "supercell_matrix": [[-2, 1, -1], [1, -2, -1], [-1, -2, 1]], "nearest_image_Å": 12.5}, "run_times": ["r²SCAN relaxation in VASP, with core levels and a triplet's single point, 3 runs (144 atoms): 993 to 1,615 s each on 16 vCPUs (AMD EPYC, Intel Xeon).", "r²SCAN relaxation of the perfect cell in VASP, with core levels (144 atoms): 748 s on 16 vCPUs (AMD EPYC).", "r²SCAN single point in VASP, and its Bader charges in critic2, 4 runs (144 atoms): 243 to 354 s each on 16 vCPUs (AMD EPYC).", "r²SCAN single points without a core hole and with each, in VASP, from a semilocal warm-up, 5 runs (144 atoms): 438 to 1,071 s each on 16 vCPUs (AMD EPYC).", "HSE06 single point without a core hole, in VASP, from a semilocal warm-up, 4 runs (144 atoms): 1,276 to 1,775 s each on 16 vCPUs (AMD EPYC, Intel Xeon).", "HSE06 single point with a core hole, in VASP, from a semilocal warm-up, 10 runs (144 atoms): 953 to 1,742 s each on 16 vCPUs (AMD EPYC, Intel Xeon).", "PBEsol single points without a core hole and with each, in VASP, from a semilocal warm-up, 5 runs (144 atoms): 208 to 749 s each on 16 vCPUs (AMD EPYC, Intel Xeon).", "PBEsol single point without a core hole, in VASP, from a semilocal warm-up (144 atoms): 122 s on 16 vCPUs (AMD EPYC)."]}